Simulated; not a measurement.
{"molecule": "IrBr(CO)2", "what": "The cross section and rate for the ionisation of bromodicarbonyliridium by electrons, with its polarisability, in the gas", "formula": "C2BrIrO2", "ligands": {"CO": "carbonyl"}, "about": "Each species is calculated as one molecule in vacuum, in its lowest form found. Molecules are chosen to fill series, and some have never been made.", "series": ["The ions of MBr(CO)2, in the gas", "The ions of Ir(CO)2X, in the gas", "The ions of IrBr(CO)ₙ, in the gas"], "method": {"structure": "The lowest form found of the neutral, a singlet, from starts that the learned potential OrbMol-v2 proposed. It was relaxed in ωB97X-D3(BJ), in PySCF.", "cross_section": "The binary-encounter-Bethe (BEB) model of Kim and Rudd (Phys. Rev. A 50, 3954), a formula with no fitted constant, on the binding and kinetic energies of Hartree–Fock orbitals from PySCF 2.15.1. Those are in def2-TZVP. The level with the largest share (87%) of the orbital that ωB97X-D3(BJ)'s ion lacks is moved to ωB97M-V's vertical ionisation energy, as is any that lies above that, and the others keep Hartree–Fock's energies, which are often too deep. The rates depend strongly on those levels, so they're rougher than the peak. It's the total over all the ions that a collision gives, but leaves out excitation followed by autoionisation. Orbitals of like energies are listed together. Atoms beyond Ne have that basis uncontracted, and SBKJC core potentials, after Huo and Kim (Chem. Phys. Lett. 319, 576). Ionisation from those cores is left out.", "on_G₀W₀'s_levels": "The same sum, on ωB97X-D3(BJ)'s orbitals in that basis, with their binding energies from PySCF's G₀W₀ (density-fitted, by analytic continuation), and with no level moved. Each estimates a band of the photoelectron spectrum, without spin–orbit coupling, though beyond about 20 eV a real band often breaks up into satellites. Levels that DFT puts deeper than 40 eV only keep DFT's energies, and are marked so. A level's make-up is Löwdin's, in the free atoms' orbitals.", "dipole_and_polarisability": "ωB97M-V without its VV10 term, in PySCF, with all electrons in x2c-TZVPPall and diffuse functions. The polarisability is the electronic part alone, from the dipole in small static fields."}, "checks_against_measurements": ["On 1 measured peak cross section of a transition metal's compound, BEB on Hartree–Fock's levels is off by 0.30 Å² (2.0%), but that is too few to judge. BEB on G₀W₀'s levels is off by 9.7%.", "The rates, and the cross sections away from the peak, aren't checked.", "On 23 measured first photoelectron bands of transition metals' compounds (mostly closed shells), G₀W₀ is off by a mean of 0.25 eV (2.6%) and at most 0.7 eV, which passes the limit of 5% that was set beforehand. Their deeper levels aren't checked.", "On 16 measured polarisabilities (of hydrides, halides, three metallocenes and OsO4), ωB97M-V is off by a mean of 0.31 Å³ (3.6%), which passes the limit of 6% that was set beforehand, as do its trends. It had no case like this one, so this counts as unchecked."], "vertical_ionisation_energy_eV": {"ωB97M-V": 9.39, "PBE0-D3(BJ)": 9.41, "r²SCAN-D4": 9.41, "B2GP-PLYP-D3(BJ)": 9.63, "CCSD(T)": 9.56}, "Hartree–Fock_orbitals_[binding_eV,kinetic_eV,electrons]": [[10.4, 32.4, 2], [10.7, 42.7, 2, "moved to the ionisation energy"], [11.5, 18.6, 2], [11.6, 42.9, 2], [12.2, 57.2, 2], [13.0, 41.3, 2], [14.3, 41.8, 2], [17.8, 55.4, 2], [18.4, 51.8, 4], [18.8, 49.1, 2], [19.5, 55.8, 2], [20.2, 57.0, 2], [22.8, 68.2, 2], [23.5, 58.9, 2], [27.8, 14.3, 2], [41.8, 77.4, 4], [68.0, 59.8, 6], [115.4, 45.7, 2], [311.0, 436.1, 4], [562.8, 794.4, 4]], "BEB_cross_section_Å²": {"10 eV": 0.0766, "12 eV": 0.619, "15 eV": 2.26, "20 eV": 4.9, "30 eV": 9.15, "50 eV": 12.8, "70 eV": 13.8, "100 eV": 13.7, "200 eV": 11.2, "500 eV": 6.78, "1000 eV": 4.17}, "its_peak": {"eV": 80, "Å²": 13.9}, "BEB_rate_coefficient_for_Maxwellian_electrons_m³_per_s": {"kT = 2 eV": {"value": 3.6e-16, "with_the_methods'_highest_and_lowest_ionisation_energies": [3.4e-16, 3.6e-16]}, "kT = 3 eV": {"value": 2.9e-15, "with_the_methods'_highest_and_lowest_ionisation_energies": [2.8e-15, 2.9e-15]}, "kT = 5 eV": {"value": 1.8e-14, "with_the_methods'_highest_and_lowest_ionisation_energies": [1.8e-14, 1.8e-14]}, "kT = 10 eV": {"value": 9.4e-14, "with_the_methods'_highest_and_lowest_ionisation_energies": [9.3e-14, 9.4e-14]}}, "on_G₀W₀'s_levels": {"G₀W₀_levels_[binding_eV,kinetic_eV,electrons,make-up]": [[9.4, 46.7, 2, "72% Ir 5d, 21% Ir 6s"], [9.8, 37.1, 2, "56% Br 4p, 28% Ir 5d"], [10.4, 57.4, 2, "85% Ir 5d"], [10.8, 43.3, 2, "36% Ir 5d, 35% Br 4p"], [11.1, 19.4, 2, "90% Br 4p"], [11.7, 38.2, 2, "49% Ir 5d, 41% Br 4p"], [12.9, 39.5, 2, "45% Br 4p, 38% Ir 5d"], [16.3, 54.9, 4, "66% O 2p, 28% C 2p"], [16.8, 50.9, 4, "53% O 2p, 32% C 2p"], [17.5, 60.1, 4, "47% O 2p"], [19.7, 65.1, 2, "32% O 2p, 28% C 2s"], [20.3, 55.1, 2, "33% C 2s, 20% O 2p"], [24.0, 14.5, 2, "90% Br 4s"], [35.4, 78.6, 4, "56% O 2s"], [60.0, 60.8, 2, "100% Ir 5p", "DFT's"], [61.5, 60.2, 4, "98% Ir 5p", "DFT's"], [104.1, 46.7, 2, "96% Ir 5s", "DFT's"], [284.2, 435.4, 4, "99% C 1s", "DFT's"], [525.9, 793.7, 4, "100% O 1s", "DFT's"]], "BEB_cross_section_Å²": {"10 eV": 0.105, "12 eV": 1.01, "15 eV": 3.01, "20 eV": 6.24, "30 eV": 11.1, "50 eV": 15.0, "70 eV": 16.0, "100 eV": 15.7, "200 eV": 12.7, "500 eV": 7.63, "1000 eV": 4.67}, "its_peak": {"eV": 77, "Å²": 16.0}, "BEB_rate_coefficient_for_Maxwellian_electrons_m³_per_s": {"kT = 2 eV": 5.1e-16, "kT = 3 eV": 3.9e-15, "kT = 5 eV": 2.3e-14, "kT = 10 eV": 1.1e-13}, "agreement": "Its first level, at 9.37 eV, is 2% below ωB97M-V's vertical ionisation energy without its spin–orbit shift. Its peak is 15% above that on Hartree–Fock's levels, and its rate at kT = 3 eV is 34% above theirs."}, "in_ωB97M-V": {"dipole_moment_D": 1.23, "mean_polarisability_Å³": 13.3}, "atoms_in_ωB97X-D3(BJ)_Å": "Ir 0.000 0.000 0.000; Br 0.891 -1.380 -1.693; C -0.167 1.780 0.376; O -0.242 2.904 0.556; C -0.864 -0.220 1.592; O -1.400 -0.417 2.580", "run_times": ["ωB97X-D3(BJ) relaxations of a neutral species, with its vibrations, and its single points in four functionals and with spin–orbit coupling, and its ions at that structure, its Hartree–Fock orbitals and its dipole in small fields, in PySCF (6 atoms): 1,861 s on 8 vCPUs (Intel Xeon).", "a repeat of a neutral's Hartree–Fock orbitals, in PySCF (6 atoms): 16 s on 16 vCPUs (AMD EPYC).", "ωB97X-D3(BJ) single points of a neutral and its cation, with the neutral's Hartree–Fock orbitals and G0W0 levels, in PySCF (6 atoms): 57 s on 4 vCPUs (AMD EPYC)."]}